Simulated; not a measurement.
{"material": "PdSn on CdTe(110)", "family": "metallic compounds on III–V and II–VI semiconductors", "design": {"semiconductor": "CdTe", "face": "(110)", "contact": "PdSn"}, "name": "PdSn on CdTe(110)", "semiconductor": "CdTe", "semiconductor_face": "(110)", "contact": "PdSn", "contact_structure": "relaxed from COD 9008938", "contact_space_group": "Pnma", "spin": "none, so any magnetic order is left out", "terminating_element": null, "segregated_element": null, "method": "Periodic cells of alternating semiconductor and contact, each with two interfaces and its own orientation of the contact, which takes the strain. The learned potential PET-MAD chose each cell's endings and arrangement. Our DFT code then relaxed all but the semiconductor's middle in r²SCAN (PAW, 480 eV). A barrier joins r²SCAN's Fermi level to the bulk's HSE06 band edges through the electrostatic potential in that middle, with spin–orbit coupling in the valence edge. It and the interface energy are means of the cell's two interfaces. The interface energy is against the bulk semiconductor and the strained contact, whose strain energy is the learned potential's, at the chemical potentials given, which are in the middle of any range that is left free, and against the pure element for any added atoms. That with no reservoir has each cell at the potentials that favour it least, of those that the two crystals allow. A relaxation has settled once its forces are under 0.12 eV/Å and the next step promises under 0.03 eV, or once they are under 0.35 eV/Å and two steps have gained under 0.03 eV.", "check_against_measurements": {"summary": "This method failed its comparison with measurements on such contacts. Against 47 published barriers of cleanly laid contacts on III–V crystals, nearly all pure metals and two on an antimony-covered face, it was 0.30 eV off (root mean square), and 0.19 eV too low on average. The difference between two contacts on one crystal was 0.22 eV off, which is worse than the 0.17 eV of predicting none, though the difference between two semiconductors under one metal did beat that. These compounds, the ordered alloys and interface energies are unchecked. So these values are this method's, and aren't known to be a real contact's.", "properties": {}}, "notes": ["with one cell, the barrier is that of the arrangement found, and another search could give a different one", "every interface is clean and at 0 K; the search lets the outer 3 to 4 Å of each crystal mix, which for a reactive metal can take up most or all of the contact, as that may be only 11 Å thick", "the search is short and can miss the lowest arrangement, and the barriers have no image lowering or band bending", "the k-mesh is shifted to leave out the zone's centre, so states at a band's very edge aren't sampled; a negative barrier means that the Fermi level lies in the band, and its size is rough", "VASP supplied the band edges' small steps from the k-mesh to the true extrema, and the spin–orbit shift", "the comparison with measurements above has no II–VI crystal; in a separate one, electron barriers on ZnS, ZnTe and CdTe were nearly 0.4 eV too low"], "electron_barrier_eV": 0.42, "hole_barrier_eV": 0.83, "hse06_band_gap_eV": 1.24, "interface_energy_J_per_m2": 0.71, "interface_energy_with_no_reservoir_J_per_m2": 0.81, "values_are": "means over the cells", "cells_without_a_result": 0, "barrier_standard_error_eV": 0.14, "barrier_standard_error_is": "from the 0.14 eV by which such a contact's cells usually scatter", "chemical_potentials_against_the_elements_eV": {"Cd": -0.57, "Te": -0.57, "Pd": -0.57, "Sn": -0.57}, "cells": [{"contact_face": "(110)", "contact_strains_percent": [1.6, -4.5], "area_angstrom2": 91.3, "formula": "Cd38Pd34Sn32Te38", "electron_barrier_eV": 0.42, "hole_barrier_eV": 0.83, "interface_energy_J_per_m2": 0.71, "rough_electron_barriers_at_the_semiconductors_upper_and_lower_faces_from_the_field_in_its_middle_eV": [0.54, 0.29], "k_mesh": [4, 2, 1], "largest_force_eV_per_angstrom": 0.087, "relaxation_settled": true, "thickest_mixed_layer_angstrom": 0.0, "contact_atoms": 66, "contact_atoms_over_3.6_angstrom_from_the_semiconductors": 41, "structure_from_the_learned_potential": {"lattice_angstrom": [[0.0, 6.561, 0.0], [-13.917, 0.0, 0.0], [-4.252, 2.906, 42.914]], "species": ["Sn", "Sn", "Sn", "Sn", "Pd", "Pd", "Pd", "Pd", "Sn", "Sn", "Sn", "Sn", "Pd", "Pd", "Cd", "Cd", "Te", "Te", "Cd", "Te", "Te", "Cd", "Te", "Te", "Cd", "Cd", "Te", "Cd", "Cd", "Te", "Te", "Cd", "Te", "Te", "Te", "Cd", "Cd", "Cd", "Te", "Te", "Te", "Cd", "Cd", "Cd", "Te", "Te", "Te", "Cd", "Cd", "Cd", "Te", "Te", "Te", "Cd", "Cd", "Cd", "Te", "Te", "Te", "Cd", "Cd", "Cd", "Te", "Te", "Te", "Cd", "Cd", "Cd", "Te", "Te", "Te", "Cd", "Cd", "Cd", "Cd", "Cd", "Te", "Te", "Te", "Cd", "Te", "Te", "Cd", "Cd", "Te", "Cd", "Te", "Te", "Cd", "Cd", "Pd", "Pd", "Pd", "Pd", "Sn", "Sn", "Sn", "Sn", "Pd", "Pd", "Pd", "Pd", "Sn", "Sn", "Sn", "Sn", "Pd", "Pd", "Pd", "Pd", "Sn", "Sn", "Sn", "Sn", "Pd", "Pd", "Pd", "Pd", "Sn", "Sn", "Sn", "Sn", "Pd", "Pd", "Pd", "Pd", "Sn", "Sn", "Sn", "Sn", "Pd", "Pd", "Pd", "Pd", "Sn", "Sn", "Sn", "Sn", "Pd", "Pd", "Pd", "Pd"], "cartesian_positions_angstrom": [[-1.968, 0.366, -17.987], [-9.039, 0.454, -17.709], [-13.039, 1.658, -17.375], [-6.06, 1.588, -17.365], [-6.982, 5.627, -16.835], [-3.565, 2.266, -16.984], [-13.812, 5.636, -16.84], [-10.536, 2.42, -16.596], [-4.606, 4.675, -16.214], [-11.247, 5.105, -16.046], [-1.629, 3.808, -15.948], [-8.316, 3.669, -15.684], [-2.542, 6.245, -15.464], [-13.016, 3.337, -15.268], [-9.001, 6.291, -14.292], [-13.748, 6.255, -14.146], [-11.436, 1.578, -13.962], [-6.956, 1.698, -13.846], [-4.677, 0.033, -13.842], [-2.038, 1.778, -13.861], [-9.252, 4.988, -11.695], [-11.53, 3.3, -11.663], [-13.862, 4.944, -11.622], [-4.667, 4.93, -11.538], [-7.01, 3.291, -11.465], [-2.295, 3.389, -11.435], [-11.569, 1.681, -9.322], [-9.287, 6.558, -9.312], [-13.859, 0.026, -9.287], [-2.298, 1.624, -9.25], [-6.961, 1.626, -9.21], [-4.636, 0.013, -9.21], [0.027, 4.934, -6.981], [-9.284, 4.938, -6.982], [-4.62, 4.9, -6.937], [-11.58, 3.27, -6.956], [-6.968, 3.31, -6.915], [-2.279, 3.29, -6.933], [-11.598, 1.64, -4.639], [-6.959, 1.64, -4.639], [-2.32, 1.64, -4.639], [-9.278, 0.0, -4.639], [-4.639, 0.0, -4.639], [0.0, 0.0, -4.639], [-9.278, 4.92, -2.32], [-4.639, 4.92, -2.32], [0.0, 4.92, -2.32], [-6.959, 3.28, -2.32], [-2.32, 3.28, -2.32], [-11.598, 3.28, -2.32], [-6.959, 1.64, 0.0], [-2.32, 1.64, 0.0], [-11.598, 1.64, 0.0], [-4.639, 0.0, 0.0], [0.0, 0.0, 0.0], [-9.278, 0.0, 0.0], [-4.639, 4.92, 2.32], [0.0, 4.92, 2.32], [-9.278, 4.92, 2.32], [-2.32, 3.28, 2.32], [-11.598, 3.28, 2.32], [-6.959, 3.28, 2.32], [-2.32, 1.64, 4.639], [-11.598, 1.64, 4.639], [-6.959, 1.64, 4.639], [0.0, 0.0, 4.639], [-9.278, 0.0, 4.639], [-4.639, 0.0, 4.639], [-0.025, 4.917, 6.941], [-9.283, 4.887, 6.912], [-4.638, 4.933, 6.988], [-11.619, 3.29, 6.935], [-6.936, 3.277, 6.979], [-2.35, 3.266, 6.961], [-13.926, 0.094, 9.179], [-9.29, -0.003, 9.188], [-6.947, 1.566, 9.272], [-2.366, 1.652, 9.301], [-11.587, 1.694, 9.284], [-4.642, 6.487, 9.38], [-0.048, 4.99, 11.508], [-9.102, 4.945, 11.515], [-11.546, 3.518, 11.527], [-2.395, 3.379, 11.602], [-4.877, 4.771, 11.67], [-7.101, 2.857, 11.775], [-10.803, 1.402, 13.422], [-3.235, 1.157, 13.331], [-7.586, 6.518, 13.46], [-0.471, 0.144, 13.748], [-8.4, 2.453, 14.215], [-5.041, 5.709, 14.252], [-1.324, 2.695, 14.461], [-11.916, 5.838, 14.593], [-5.983, 3.258, 14.833], [-12.781, 3.345, 14.993], [-9.806, 4.506, 15.392], [-2.876, 4.631, 15.343], [-3.816, 2.029, 15.855], [-10.721, 1.965, 16.117], [-7.354, 5.234, 16.014], [-0.405, 5.23, 16.158], [-8.184, 1.224, 16.625], [-1.27, 1.258, 16.709], [-5.202, -0.02, 16.879], [-12.234, 0.011, 17.167], [-6.119, 2.624, 17.566], [-13.111, 2.638, 17.719], [-2.743, 5.919, 17.808], [-9.697, 5.948, 17.805], [-3.597, 3.294, 18.261], [-10.574, 3.348, 18.394], [-0.682, 4.538, 18.822], [-7.625, 4.499, 18.671], [-1.57, 1.924, 19.396], [-8.518, 1.906, 19.345], [-12.09, 5.179, 19.562], [-5.123, 5.192, 19.344], [-12.994, 1.244, 20.111], [-5.99, 1.213, 19.9], [-3.087, 0.014, 20.457], [-10.057, 0.076, 20.474], [-3.976, 2.627, 20.946], [-10.955, 2.672, 21.081], [-0.586, 5.932, 21.221], [-7.524, 5.93, 21.04], [-1.493, 3.317, 21.761], [-8.416, 3.343, 21.682], [-12.49, 4.506, 22.256], [-5.468, 4.522, 22.018], [-13.37, 1.91, 22.796], [-6.371, 1.886, 22.568], [-9.954, 5.175, 22.793], [-2.991, 5.213, 22.848], [-10.852, 1.243, 23.457], [-3.87, 1.284, 23.386], [-0.967, 0.044, 23.932], [-7.919, 0.072, 23.703], [-1.831, 2.691, 24.431], [-8.771, 2.639, 24.383], [-12.341, 5.941, 24.607], [-5.4, 5.902, 24.386]]}, "structure_relaxed_in_r2scan": {"lattice_angstrom": [[0.0, 6.561, 0.0], [-13.917, 0.0, 0.0], [-4.199, 2.92, 42.86]], "species": ["Sn", "Sn", "Sn", "Sn", "Pd", "Pd", "Pd", "Pd", "Sn", "Sn", "Sn", "Sn", "Pd", "Pd", "Cd", "Cd", "Te", "Te", "Cd", "Te", "Te", "Cd", "Te", "Te", "Cd", "Cd", "Te", "Cd", "Cd", "Te", "Te", "Cd", "Te", "Te", "Te", "Cd", "Cd", "Cd", "Te", "Te", "Te", "Cd", "Cd", "Cd", "Te", "Te", "Te", "Cd", "Cd", "Cd", "Te", "Te", "Te", "Cd", "Cd", "Cd", "Te", "Te", "Te", "Cd", "Cd", "Cd", "Te", "Te", "Te", "Cd", "Cd", "Cd", "Te", "Te", "Te", "Cd", "Cd", "Cd", "Cd", "Cd", "Te", "Te", "Te", "Cd", "Te", "Te", "Cd", "Cd", "Te", "Cd", "Te", "Te", "Cd", "Cd", "Pd", "Pd", "Pd", "Pd", "Sn", "Sn", "Sn", "Sn", "Pd", "Pd", "Pd", "Pd", "Sn", "Sn", "Sn", "Sn", "Pd", "Pd", "Pd", "Pd", "Sn", "Sn", "Sn", "Sn", "Pd", "Pd", "Pd", "Pd", "Sn", "Sn", "Sn", "Sn", "Pd", "Pd", "Pd", "Pd", "Sn", "Sn", "Sn", "Sn", "Pd", "Pd", "Pd", "Pd", "Sn", "Sn", "Sn", "Sn", "Pd", "Pd", "Pd", "Pd"], "cartesian_positions_angstrom": [[-2.014, 0.383, -18.009], [-9.101, 0.43, -17.715], [-13.032, 1.654, -17.429], [-6.09, 1.612, -17.35], [-7.029, 5.66, -16.767], [-3.588, 2.256, -16.942], [-13.841, 5.655, -16.851], [-10.553, 2.432, -16.54], [-4.647, 4.656, -16.159], [-11.314, 5.047, -16.013], [-1.664, 3.856, -16.003], [-8.237, 3.585, -15.688], [-2.543, 6.288, -15.466], [-13.103, 3.252, -15.254], [-8.93, 6.233, -14.385], [-13.715, 6.235, -14.186], [-11.359, 1.567, -13.987], [-6.928, 1.68, -13.778], [-4.654, -0.014, -13.846], [-1.938, 1.826, -13.924], [-9.25, 5.01, -11.71], [-11.504, 3.294, -11.694], [-13.843, 4.947, -11.633], [-4.661, 4.937, -11.496], [-7.017, 3.317, -11.449], [-2.296, 3.398, -11.477], [-11.567, 1.688, -9.33], [-9.284, 6.565, -9.328], [-13.857, 0.023, -9.306], [-2.284, 1.64, -9.266], [-6.957, 1.635, -9.2], [-4.623, 0.031, -9.204], [0.024, 4.94, -6.98], [-9.286, 4.944, -6.984], [-4.619, 4.907, -6.932], [-11.585, 3.274, -6.964], [-6.972, 3.315, -6.92], [-2.283, 3.288, -6.946], [-11.598, 1.64, -4.639], [-6.959, 1.64, -4.639], [-2.32, 1.64, -4.639], [-9.278, 0.0, -4.639], [-4.639, 0.0, -4.639], [0.0, 0.0, -4.639], [-9.278, 4.92, -2.32], [-4.639, 4.92, -2.32], [0.0, 4.92, -2.32], [-6.959, 3.28, -2.32], [-2.32, 3.28, -2.32], [-11.598, 3.28, -2.32], [-6.959, 1.64, 0.0], [-2.32, 1.64, 0.0], [-11.598, 1.64, 0.0], [-4.639, 0.0, 0.0], [0.0, 0.0, 0.0], [-9.278, 0.0, 0.0], [-4.639, 4.92, 2.32], [0.0, 4.92, 2.32], [-9.278, 4.92, 2.32], [-2.32, 3.28, 2.32], [-11.598, 3.28, 2.32], [-6.959, 3.28, 2.32], [-2.32, 1.64, 4.639], [-11.598, 1.64, 4.639], [-6.959, 1.64, 4.639], [0.0, 0.0, 4.639], [-9.278, 0.0, 4.639], [-4.639, 0.0, 4.639], [-0.021, 4.922, 6.932], [-9.281, 4.896, 6.91], [-4.639, 4.94, 6.979], [-11.616, 3.291, 6.948], [-6.938, 3.282, 6.99], [-2.35, 3.272, 6.97], [-13.924, 0.118, 9.16], [-9.282, 0.001, 9.19], [-6.951, 1.593, 9.284], [-2.369, 1.67, 9.303], [-11.578, 1.713, 9.289], [-4.65, 6.5, 9.378], [-0.07, 5.01, 11.456], [-9.113, 4.956, 11.502], [-11.573, 3.548, 11.54], [-2.396, 3.375, 11.649], [-4.891, 4.767, 11.645], [-7.131, 2.855, 11.826], [-10.865, 1.426, 13.457], [-3.203, 1.14, 13.367], [-7.624, 6.513, 13.516], [-0.422, 0.144, 13.749], [-8.429, 2.461, 14.263], [-5.038, 5.704, 14.225], [-1.318, 2.684, 14.524], [-11.893, 5.843, 14.636], [-6.0, 3.265, 14.859], [-12.759, 3.35, 15.013], [-9.811, 4.504, 15.463], [-2.882, 4.64, 15.361], [-3.804, 2.065, 15.846], [-10.708, 1.972, 16.162], [-7.358, 5.246, 16.029], [-0.404, 5.233, 16.161], [-8.195, 1.197, 16.665], [-1.309, 1.234, 16.756], [-5.19, -0.009, 16.862], [-12.215, 0.013, 17.187], [-6.106, 2.586, 17.562], [-13.136, 2.602, 17.723], [-2.743, 5.86, 17.822], [-9.681, 5.922, 17.873], [-3.612, 3.293, 18.264], [-10.597, 3.348, 18.425], [-0.669, 4.53, 18.829], [-7.601, 4.468, 18.673], [-1.563, 1.956, 19.41], [-8.528, 1.903, 19.369], [-12.098, 5.205, 19.572], [-5.112, 5.215, 19.341], [-13.014, 1.228, 20.1], [-5.995, 1.205, 19.884], [-3.063, 0.02, 20.427], [-10.054, 0.073, 20.497], [-3.966, 2.588, 20.919], [-10.967, 2.636, 21.07], [-0.58, 5.9, 21.216], [-7.525, 5.912, 21.014], [-1.499, 3.322, 21.759], [-8.443, 3.349, 21.684], [-12.475, 4.485, 22.23], [-5.458, 4.495, 21.97], [-13.382, 1.908, 22.765], [-6.385, 1.901, 22.525], [-9.944, 5.19, 22.807], [-2.995, 5.232, 22.792], [-10.864, 1.256, 23.466], [-3.885, 1.282, 23.331], [-0.968, 0.028, 23.902], [-7.911, 0.091, 23.694], [-1.824, 2.623, 24.401], [-8.773, 2.638, 24.407], [-12.358, 5.911, 24.545], [-5.397, 5.885, 24.31]]}}], "notes_on_the_results": {"notes": ["the search could add or remove atoms at the chemical potentials given, as if from a reservoir, and the interface energy includes what that gained; had the two crystals been their only source, with pure elements left over, the same cells would give 0.81 J/m², or less if those elements reacted in turn", "the calculated gap is 0.2 to 0.4 eV narrower than the measured one"]}, "run_times": ["structure search with the learned potential PET-MAD (142 atoms): 935 s on 16 vCPUs (AMD EPYC).", "r²SCAN relaxation in our DFT code (142 atoms): 348 s on 16 vCPUs (AMD EPYC).", "r²SCAN single point in our DFT code (142 atoms): 452 s on 60 vCPUs (Intel Xeon)."]}